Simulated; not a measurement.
{"formula": "GdScO3", "space_group": "Pnma", "property": "relaxed structure and ground state", "method": {"name": "r²SCAN", "program": "ABINIT 10.8.3", "in_general": "The crystal is relaxed with density functional theory in ABINIT, a plane-wave PAW code, using r²SCAN, a meta-GGA functional, with spin. DFT starts from a learned potential's guess (PET-MAD or PET-OMat) where that lies near the starting structure, and from the starting structure too where the guess goes far. A few collinear magnetic orders are tried wherever a moment survives, and the relaxation keeps the starting symmetry unless such an order lowers it. All this is at 0 K, for perfectly ordered crystals, without zero-point energy, spin–orbit coupling, a Hubbard U or long-range dispersion forces. ABINIT's PAW files are the JTH set, which was made with PBE.", "caveats": ["With this program's PAW files, the formation energies of some oxides, nitrides and fluorides lay 0.04 to 0.07 eV per atom from another program's in tests."]}, "structure": {"cell": {"a": 5.769, "b": 7.961, "c": 5.499}, "sites": [["Gd", "4c", 0.0611, 0.25, 0.4817], ["Sc", "4a", 0, 0, 0], ["O", "4c", 0.4512, 0.25, 0.6202], ["O", "8d", 0.1964, 0.563, 0.694]], "relaxed_in": "r²SCAN", "starting_structure": "a measured one from the Crystallography Open Database", "before_relaxation": {"space_group": "Pnma", "cell": {"a": 5.742, "b": 7.926, "c": 5.482}, "sites": [["Gd", "4c", 0.0594, 0.25, 0.4839], ["Sc", "4a", 0, 0, 0], ["O", "4c", 0.4494, 0.25, 0.6201], ["O", "8d", 0.1956, 0.5623, 0.6927]]}}, "values": {"volume_Å3_per_atom": 12.63, "density_g_per_cm3": 6.58, "formation_energy_eV_per_atom": -3.764, "band_gap_eV": 4.56, "least_direct_gap_eV": 4.56, "magnetic_order": "antiferromagnetic", "net_spin_moment_μB_per_formula_unit": 0.0, "largest_atomic_spin_moment_μB": 6.69}, "measured": ["Measured at an unlisted temperature: a = 5.742 Å, b = 7.926 Å and c = 5.482 Å (Zhurnal Neorganicheskoi Khimii 32, 2087, 1987; COD 1539552). The relaxed volume is 1.2% larger. In the measured cell, the relaxed fractional coordinates put every atom within 0.02 Å of its measured place."], "notes_on_the_results": {"notes": ["Relaxed GdScO₃: space group Pnma, 20 atoms in the primitive cell, 12.63 Å³ per atom, 6.58 g/cm³", "Neighbours: Gd has 8 O at 2.28 to 2.86 Å [1 more O at 3.37 Å]. Sc has 6 O (2 at 2.09, 2 at 2.11 and 2 at 2.12 Å) [ScO₆ octahedron]. O1 has 2 Sc at 2.12 Å and 2 Gd at 2.28 and 2.38 Å. O2 has 2 Sc at 2.09 and 2.11 Å and 3 Gd (1 at 2.32, 1 at 2.58 and 1 at 2.86 Å). The shortest Gd–Sc distance is 3.22 Å, Gd–Gd 3.85 Å and Sc–Sc 3.98 Å.", "Formation energy: −3.764 eV per atom, from ferromagnetic hcp Gd (space group P6_3/mmc), hcp Sc (space group P6_3/mmc, ferromagnetic in r²SCAN, unlike the real metal; the moments lower it by about 40 meV per atom) and O₂ molecules.", "Magnetism: antiferromagnetic, with no net moment. Spins are opposed in all of the Gd–Gd pairs at 3.85 Å and in all at 4.05 Å. The spins form alternating (110) layers, 2.3 Å apart. The pairs that O bridges at over 140° are Gd–O–Gd at 5.31 Å (154°), all parallel. The moments within atomic spheres, whose radii are about 0.4 of each atom's shortest bond and so grow with it, are Gd ±6.69 μB.", "This is the lowest state found from 14 collinear starts. On the structure relaxed from parallel spins, rougher runs with fewer k-points give the states these energies in meV per Gd, by the share of Gd–Gd pairs that are opposed: this order (all at 3.85 Å, all at 4.05 Å, all at 4.13 Å and none at 5.31 Å), −1.6; all at 3.85 Å, half at 4.05 Å, all at 4.13 Å and half at 5.31 Å, −1.3; all at 3.85 Å, none at 4.05 Å, all at 4.13 Å and all at 5.31 Å, −1.1; half at 3.85 Å, all at 4.05 Å, half at 4.13 Å and half at 5.31 Å, −0.9; parallel, 0. With the full k-points, and relaxed only where that promised a gain, this state lies 1.6 meV per Gd below parallel spins. Relaxing this order promised next to no gain, so its structure is the one to which the parallel start relaxed. The list leaves out further states, from −0.8 up.", "Band gap (r²SCAN): 4.56 eV, direct, at Γ."]}, "run_times": {"this_calculation": ["ABINIT, r²SCAN single point, 20 runs (spin-polarised): from 7.8 min (20 atoms, 24 k-points, light settings) to 8.0 h (40 atoms, 16 k-points, light settings) on 16 vCPUs, summing to 33 h.", "The learned potential PET-OMat, finite-difference Hessian to precondition DFT's relaxation (20 atoms): 8 s on 4 vCPUs (Intel Xeon).", "ABINIT, r²SCAN relaxation (20 atoms, 24 k-points, spin-polarised, 3 steps): 27 min on 16 vCPUs (Intel Xeon).", "ABINIT, r²SCAN single point with band energies (20 atoms, 90 k-points, bands at 79 k-points, spin-polarised): 1.8 h on 16 vCPUs (Intel Xeon).", "Together these used 559 vCPU-hours."]}}